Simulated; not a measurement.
{"formula": "NpBr4", "space_group": "P2/c", "property": "effective masses", "method": {"name": "r²SCAN+rVV10 without spin–orbit coupling or phonons, as the bare bands' conductivity masses, averaged over each edge's carriers at 300 K", "program": "The DFT code and BoltzTraP2 26.3.1"}, "notes": ["A carrier's mass is the harmonic mean over directions.", "The distance to the next band is the least at one k-point, among the states within 0.1 eV of the edge.", "A density-of-states mass is that of one band with both spins which would hold as many carriers.", "The moments are held in their order, which a real crystal may have lost at 300 K. Another order, even of nearly the same energy, can halve or double a heavy mass.", "In reality an actinide's 5f bands are much changed by spin–orbit coupling and by correlation, which are left out, so the figures for any edge that is made of them are only a rough guide.", "Coordinates of k are in the reciprocal axes of the conventional cell.", "The remaining notes are on the crystal's structure and ground state.", "A partly filled 5f shell has several states in r²SCAN, and a calculation can end in one that is up to 0.1 eV per atom above the lowest, with another gap and another ranking of the magnetic orders.", "The ground state's moments on neptunium are the spins alone, without the orbital moments that spin–orbit coupling brings. The real moments on neptunium, and their order, may be quite different, or they may vanish.", "r²SCAN puts the filled 5f levels of neptunium too high and the empty ones too low, so the real gap may be much wider than r²SCAN's, as it was by 1.5 to 2 eV in our tests of three dioxides.", "r²SCAN+rVV10 can choose the wrong magnetic order, or give one to a crystal that really has none."], "caution": "Some of these results are doubtful; see the notes after them.", "structure": {"cell": {"a": 6.871, "b": 7.779, "c": 7.048, "beta": 111.43}, "sites": [["Np", "2e", 0, 0.1548, 0.25], ["Br", "4g", 0.2425, 0.1171, 0.0017], ["Br", "4g", 0.2602, 0.3802, 0.4923]], "relaxed_in": "r²SCAN+rVV10", "starting_structure": "a calculated one from the Open Quantum Materials Database"}, "values": {"electron_mass_mₑ": 7.2, "electron_masses_by_direction_mₑ": {"at 9° from c": 3.6, "along b": 9.6, "at 9° from the normal to the bc plane": 26}, "electron_density_of_states_mass_mₑ": 4.1, "effective_density_of_conduction_states_at_300_K_per_cm3": 2.1e+20, "conduction_bottom_at": "zone-boundary point k = (0.5, 0, 0)", "distance_to_the_next_conduction_band_of_its_spin_eV": 0.05, "distance_to_the_conduction_bottom_of_the_other_spin_eV": 0.91, "hole_mass_mₑ": 4.6, "hole_masses_by_direction_mₑ": {"along b": 3.7, "at 2° from the normal to the ab plane": 3.7, "at 2° from a": 9.1}, "hole_density_of_states_mass_mₑ": 2.6, "effective_density_of_valence_states_at_300_K_per_cm3": 1.1e+20, "valence_top_at": "zone-boundary point k = (0.5, 0.5, 0)", "distance_to_the_next_valence_band_of_its_spin_eV": 0.0, "distance_to_the_valence_top_of_the_other_spin_eV": 0.45}, "ground_state": {"method": "r²SCAN+rVV10", "program": "dft", "energy_above_hull_meV_per_atom": 15, "magnetic_order": "ferromagnetic", "kind_of_order_is_decided_in_this_method": false}, "notes_on_the_results": {"notes": ["HSE06 puts the valence top at Γ, so the holes' masses may differ from these.", "The gap of these bands, 1.04 eV, is well under HSE06's, 2.31, so their edges may be other states than the real ones, or have other shapes.", "The remaining notes are on the crystal's structure and ground state.", "The crystal lies 15 meV per atom above another structure of this formula, one built by analogy with a form of ThBr₄, in space group I4_1/a.", "The magnetic order is undecided, since the lowest states are too close to rank with confidence.", "The gap depends on the order: in r²SCAN+rVV10 and on the same k-points, another state, with opposed spins and no net moment, has a gap that is 0.13 eV wider.", "The magnetic order is in doubt, since the runs that ranked the orders may have filled the orbitals differently."], "on_the_method": {"known_error": "We have no test on magnets or on bands as narrow as its electrons' and holes', whose masses depend strongly on the functional, and whose real carriers often hop as small polarons."}}, "run_times": {"this_property": ["r²SCAN+rVV10 single point with band energies, 5 runs (10 atoms, 120 k-points, spin-polarised): from 2.1 min (bands at 281 k-points) to 2.9 min (bands at 55 k-points) on 16 vCPUs, summing to 13 min.", "BoltzTraP2, band interpolation and Boltzmann transport (10 atoms, 14 bands, 308 irreducible k-points): 8 s on 4 vCPUs (Intel Xeon).", "Together these used 3.4 vCPU-hours."]}}